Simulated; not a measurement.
{"formula": "Zr2CoGe", "space_group": "Pmn2_1", "property": "Bader charges", "method": {"name": "r²SCAN, with Bader's analysis of the density", "program": "our DFT code", "known_error": "In our tests on over 100 crystals, our DFT code's and VASP's mean charges of an element differed by 0.01 e in the median, and by about 0.3 e at most, in perchlorates, where our DFT code's match a calculation with all the electrons."}, "notes": ["A Bader charge is not an oxidation state: in a salt it's usually smaller, and in an alloy it also counts how the atoms share the space.", "Our own script averages the atoms' charges, and gives any maximum of the density on a bond between two like atoms of a non-metal or metalloid to those atoms.", "Electrons between the atoms, as in an electride, count as an atom's unless the density has a maximum there.", "The remaining notes are on the crystal's structure and ground state.", "r²SCAN puts the magnetic metals Cr, Fe and Co too low in energy beside many of their compounds, so one that has been made can seem unstable, most of all where that element is among its competing phases.", "r²SCAN can give a metal moments that are too large, or that the real one lacks, and can choose the wrong order."], "values": {"mean_charges_e": {"Zr": 1.43, "Co": -1.36, "Ge": -1.51}, "mean_basin_volumes_Å3": {"Zr": 15.2, "Co": 18.9, "Ge": 22.3}}, "structure": {"cell": {"a": 3.796, "b": 6.99, "c": 5.39}, "sites": [["Zr", "2a", 0, 0.0588, 0], ["Zr", "2a", 0, 0.5922, 0.233], ["Co", "2a", 0, 0.2069, 0.5112], ["Ge", "2a", 0, 0.7014, 0.7311]], "relaxed_in": "r²SCAN", "starting_structure": "a calculated one from the Open Quantum Materials Database"}, "ground_state": {"method": "r²SCAN", "program": "our DFT code", "energy_above_hull_meV_per_atom": 76, "magnetic_order": "antiferromagnetic"}, "notes_on_the_results": {"notes": ["The remaining notes are on the crystal's structure and ground state.", "Another structure of this formula, one from Alexandria in space group P2_1/m, lies 11 meV per atom below the crystal."]}, "run_times": {"this_property": ["Our DFT code, r²SCAN single point with Bader charges (16 atoms, 336 k-points, spin-polarised): 3.2 min on 16 vCPUs (Intel Xeon)."]}}